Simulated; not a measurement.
{"formula": "Mn3Ni4Zn", "space_group": "R-3m", "property": "plasma frequency and Fermi velocity", "method": {"name": "r²SCAN", "program": "The DFT code and BoltzTraP2 26.3.1", "known_error": "In our tests on 28 metals, its plasma frequencies missed the measured ones by 13% in the median and were mostly too high, most of all in the magnets Fe and FeSn, at 1.7 and 2.6 times the measured."}, "notes": ["BoltzTraP2 interpolated the bands from 512 irreducible k-points. The sums over the Fermi surface are at 300 K, without spin–orbit coupling. The plasma frequency is Drude's, unscreened. All electrons are taken to have one mean free path λ, which isn't calculated. Correlations that make electrons heavier are left out.", "These are the figures of the magnetic order that is given, and can change much with that order.", "The remaining notes are on the crystal's structure and ground state.", "r²SCAN can give a metal moments that are too large, or that the real one lacks, and can choose the wrong order.", "r²SCAN's large moments on Mn made several metals' volumes over 5% too large in our tests."], "structure": {"cell": {"a": 4.097, "c": 20.12}, "sites": [["Mn", "3a", 0, 0, 0], ["Mn", "6c", 0, 0, 0.2485], ["Ni", "6c", 0, 0, 0.124], ["Ni", "6c", 0, 0, 0.3742], ["Zn", "3b", 0, 0, 0.5]], "relaxed_in": "r²SCAN", "starting_structure": "a calculated one from the Alexandria database"}, "values": {"plasma_frequency_eV": 6.06, "rms_fermi_velocity_1e5_m_per_s": 7.05, "resistivity_times_mean_free_path_1e-16_ohm_m2": 11.5, "lowest_plasma_frequency_eV": 5.98, "highest_plasma_frequency_eV": 6.1, "resistivity_times_mean_free_path_along_best_axis_1e-16_ohm_m2": 11.4, "resistivity_times_mean_free_path_along_worst_axis_1e-16_ohm_m2": 11.6, "spin_polarisation_of_current_percent": 87}, "ground_state": {"method": "r²SCAN", "program": "dft", "energy_above_hull_meV_per_atom": 4, "magnetic_order": "ferromagnetic"}, "notes_on_the_results": {"notes": ["The plasma frequency is 6.10 eV in the ab plane and 5.98 along c, with a root mean square of 6.06.", "The resistivity times λ is 11.4 × 10⁻¹⁶ Ω m² in the ab plane and 11.6 along c, with a harmonic mean of 11.5.", "The mean plasma frequency is 5.85 eV for the majority spin and 1.56 eV for the minority spin, which add in squares. In these sums the two spins have 0.16 and 0.19 states per eV and atom, with root-mean-square velocities of 10.1 and 2.46 × 10⁵ m/s. With one relaxation time, the current's spin polarisation is 87%, in favour of the majority spin."]}, "run_times": {"this_property": ["r²SCAN single point with band energies, 6 runs (8 atoms, 864 k-points, spin-polarised): from 23 s (bands at 98 k-points) to 41 s (bands at 320 k-points) on 16 vCPUs (Intel Xeon), summing to 3.0 min.", "BoltzTraP2, band interpolation and Boltzmann transport, 3 runs (8 atoms, 8 bands): from 24 s (98 irreducible k-points) to 29 s (512 irreducible k-points) on 4 vCPUs (AMD EPYC), summing to 78 s.", "Together these used 54 vCPU-minutes."]}}